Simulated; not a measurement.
{"formula": "CaNiF4", "space_group": "C2/c", "property": "band gap", "method": {"name": "HSE06, without phonons or spin–orbit coupling", "program": "dft", "known_error": "In our tests on 44 magnetic insulators of 3d metals, HSE06 missed the measured gap, mostly an edge of absorption, by 0.7 eV on average, and was usually too wide."}, "notes": ["Whether the gap is direct is judged in the zone of the magnetic cell, which is twice as large as the crystal's primitive cell and folds its bands.", "Excitations within a partly filled d shell can absorb light far below this gap.", "The remaining notes are on the crystal's structure and ground state.", "r²SCAN+U can choose the wrong magnetic order, or give one to a crystal that really has none."], "caution": "The crystal's structure or ground state is in some doubt; see the notes after the results.", "structure": {"cell": {"a": 7.292, "b": 8.415, "c": 6.002, "beta": 115.09}, "sites": [["Ca", "4e", 0, 0.121, 0.25], ["Ni", "4e", 0, 0.5167, 0.25], ["F", "8f", 0.0182, 0.3385, 0.4904], ["F", "8f", 0.2017, 0.0117, 0.0937]], "relaxed_in": "r²SCAN+U (U = 2.4 eV on Ni)", "starting_structure": "a calculated one from the Alexandria database"}, "values": {"band_gap_eV": 6.34, "gap_type": "indirect", "least_direct_gap_eV": 6.4, "sizes_of_the_largest_moments_within_atomic_spheres_μB": {"Ni": 1.75}}, "ground_state": {"method": "r²SCAN+U", "program": "dft", "energy_above_hull_meV_per_atom": 63, "band_gap_eV": 5.25, "magnetic_order": "antiferromagnetic", "kind_of_order_is_decided_in_this_method": false}, "notes_on_the_results": {"notes": ["The remaining notes are on the crystal's structure and ground state.", "The magnetic order is undecided, since the lowest states are too close to rank with confidence.", "The gap depends on the order: in r²SCAN+U and on the same k-points, another state, with a net moment of 2.0 μB per formula unit, has a gap that is 0.06 eV narrower."]}, "run_times": {"this_property": ["HSE06 single point with band energies (24 atoms, 18 k-points, bands at 8 k-points, spin-polarised): 2.1 min on 16 vCPUs (AMD EPYC)."]}}